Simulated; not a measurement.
{"conductor": "W (bcc)", "boundary": "Σ11 (113)[1-10] symmetric tilt boundary", "disorientation_deg": 50.5, "series": ["The resistance of grain boundaries in W (bcc): symmetric tilt about [1-10]", "The resistance of grain boundaries in W (bcc): symmetric tilt about [11-2]", "The resistance of grain boundaries in W (bcc): the misorientation of the (113) twin, on other planes through [1-10]", "The resistance of the Σ11 (113)[1-10] symmetric tilt boundary in cubic conductors"], "method": "Landauer transmission at zero bias between two semi-infinite perfect crystals, from plane-wave PAW DFT in our DFT code, in r²SCAN, PBEsol, LAK (the meta-GGA of Lebeda, Aschebrock and Kümmel) and PBEsol+SOC (with spin–orbit coupling), all on one structure. The junction's potential comes from a slab of 102 atoms, with about 15 Å or more of each crystal, k-points that span 38 Å or more, a Gaussian smearing of 0.1 eV and no search for lower electronic states. The program then solved that slab again with Fermi–Dirac occupations at 300 K, on k-points that it chose for an error of 1% in the resistance (357 inequivalent ones in r²SCAN, where the table of runs counts the first run's). Each crystal's potential comes from a bulk run of its own. The plane waves fade out smoothly around 330 eV in r²SCAN, 330 eV in PBEsol, 570 eV in LAK and 330 eV in PBEsol+SOC. The conductance per area, G, is averaged over the electrons' energies at 300 K, with the atoms at rest, and is summed over 587 inequivalent k-points in r²SCAN, which the program refined. With G₁ and G₂ the perfect crystals' ballistic conductances, the specific resistance is 1/G − (1/G₁ + 1/G₂)/2, a formula that takes the arriving electrons' directions to be randomised. 1 fΩ m² is 10⁻¹⁵ Ω m².", "structure_found_by": "The clean boundary is flat, ordered and at 0 K. 2,566 trials on interatomic potentials, ranked by the learned potential PET-MAD, proposed its forms. r²SCAN relaxed the best in a periodic bicrystal, whose boundaries are about 14 Å apart, and this is the lowest that ended soundly, or the simplest that ties with it. It was then set between two perfect crystals at r²SCAN's lattice, which were held at the offset of that bicrystal's grains, and r²SCAN relaxed the 19 Å between them again, in a slab with about 7 Å or more of each.", "tests": "On 15 ordered grain boundaries in 11 conductors, 25 Å of each crystal in the slab changed the resistance by at most 0.5%. Relaxing a region about 10 Å thicker around each of those boundaries changed its resistance by at most 2%. As a second code, SIESTA with TBtrans repeated 200 of our smaller ordered boundaries in PBEsol, on the same structures and by the same formula. Of those, 95 had a guest, and 183 were drawn at random. It gave no result on 2 more. Our DFT code's whole resistance differed from SIESTA's by a median 1.3%, and by at most 20%.", "lab_check": "This method missed its lab check. As a share of what measured polycrystals show for each boundary crossed, which is itself uncertain by up to twofold, the median resistance of clean coincidence boundaries was about 90% in Al, 20% in Cu and 20% in Ni. Against less certain measurements it was about 50% in Au and 80% in Mo. Aluminium's coherent twin resisted 9 times as much as in its one measurement, in each of two programs. Earlier studies by this method missed too, as real boundaries in bulk metals resisted more than the calculated ones.", "doubts": ["Some of these results are doubtful; see the notes after them."], "results": {"r²SCAN": {"specific_resistance_fOhm_m2": 1.34, "conductance_per_fOhm_m2": 0.3984, "perfect_crystal's_ballistic_conductance_per_fOhm_m2": 0.858, "percent_of_channels_reflected": 53.5, "program's_estimate_of_the_k_sum's_error_in_the_conductance_percent": 0.7}, "PBEsol": {"specific_resistance_fOhm_m2": 1.24, "conductance_per_fOhm_m2": 0.4335, "perfect_crystal's_ballistic_conductance_per_fOhm_m2": 0.941, "percent_of_channels_reflected": 53.9, "program's_estimate_of_the_k_sum's_error_in_the_conductance_percent": 0.7}, "LAK": {"specific_resistance_fOhm_m2": 1.48, "conductance_per_fOhm_m2": 0.3563, "perfect_crystal's_ballistic_conductance_per_fOhm_m2": 0.753, "percent_of_channels_reflected": 52.7, "program's_estimate_of_the_k_sum's_error_in_the_conductance_percent": 0.6}, "PBEsol+SOC": {"specific_resistance_fOhm_m2": 1.53, "conductance_per_fOhm_m2": 0.3601, "perfect_crystal's_ballistic_conductance_per_fOhm_m2": 0.8, "percent_of_channels_reflected": 55.0, "program's_estimate_of_the_k_sum's_error_in_the_conductance_percent": 0.8}}, "range_across_methods_as_percent_of_their_mean": 20.2, "resistivity_that_one_such_boundary_across_a_line_every_10_nm_would_add_uOhm_cm": {"r²SCAN": 13.4, "PBEsol": 12.4, "LAK": 14.8, "PBEsol+SOC": 15.3}, "copper_calculated_likewise": {"boundary": "Σ5 (210)[001] symmetric tilt boundary", "specific_resistance_fOhm_m2": {"r²SCAN": 0.142, "PBEsol": 0.14, "LAK": 0.146}, "this_boundary's_over_that": {"r²SCAN": 9.4, "PBEsol": 8.9, "LAK": 10}}, "the_boundary": {"about": "In r²SCAN, for the clean boundary in the periodic bicrystal. A bond joins atoms within 3.83 Å. An atom is disturbed if its neighbours lie, as a root mean square, over a tenth of the shortest bond from their places in either grain.", "lattice_constants_A": [3.169, 3.169, 3.169], "energy_J_m2": 2.599, "excess_volume_A3_per_A2": 0.32, "repeat's_area_A2": 33.3, "the_boundary's_plane_is": "no mirror or glide plane", "disturbed_atoms_per_nm2": 27.0, "net_bonds_missing_per_nm2": 12.0, "shortest_distances_A": {"bicrystal": {"W–W": 2.53}, "bulk": {"W–W": 2.74}}}, "its_electrons": {"method": "r²SCAN", "percent_reflected_at_0.15_eV_below_the_Fermi_level_at_it_and_0.15_eV_above": [52, 54, 55], "least_and_most_Bader_charge_e": {"between_the_crystals": {"W": [-0.19, 0.29]}, "in_the_lower_crystal": {"W": 0.0}}}, "structure": {"repeat_in_the_plane_A": [[4.4816, 0.0, 0.0], [-2.2408, 7.4319, 0.0]], "lower_crystal": {"fills_the_heights_below_A": 4.148, "vectors_A": [[-4.4816, 0.0, 0.0], [-2.2408, -7.4319, 0.0], [0.0, -2.7025, 0.4777]], "atoms_A": [["W", 1.12, 3.743, 6.776]]}, "atoms_between_A": [["W", 1.12, 2.393, 4.383], ["W", -1.12, 7.119, 4.863], ["W", -1.12, 4.415, 5.343], ["W", 3.361, 1.718, 5.813], ["W", 1.12, 6.444, 6.291], ["W", 1.12, 3.744, 6.777], ["W", 1.12, 1.043, 7.251], ["W", -1.12, 5.761, 7.733], ["W", 3.361, 3.081, 8.219], ["W", 3.361, 0.377, 8.664], ["W", 1.12, 5.087, 9.171], ["W", 1.12, 2.434, 9.634], ["W", -1.12, 7.101, 10.071], ["W", -1.12, 4.423, 10.715], ["W", 3.361, 1.749, 11.034], ["W", 1.12, 6.368, 11.445], ["W", 1.12, 3.766, 12.161], ["W", 1.12, 1.011, 12.309], ["W", 3.361, 0.254, 13.607], ["W", 3.361, 3.028, 13.654], ["W", -1.12, 5.705, 13.915], ["W", 1.12, 0.995, 14.926], ["W", 1.12, 3.711, 15.14], ["W", 1.12, 6.329, 15.768], ["W", 3.361, 1.695, 16.227], ["W", -1.12, 4.368, 16.578], ["W", -1.12, 7.048, 17.16], ["W", 1.12, 2.369, 17.633], ["W", 1.12, 5.03, 18.075], ["W", 3.361, 0.315, 18.577], ["W", 3.361, 3.024, 19.04], ["W", -1.12, 5.706, 19.517], ["W", 1.12, 0.985, 19.997], ["W", 1.12, 3.688, 20.482], ["W", 1.12, 6.389, 20.955], ["W", 3.361, 1.66, 21.437], ["W", -1.12, 4.36, 21.912], ["W", -1.12, 7.061, 22.387], ["W", 1.12, 2.335, 22.872], ["W", 1.12, 5.041, 23.349]], "upper_crystal": {"fills_the_heights_above_A": 23.581, "vectors_A": [[4.4816, 0.0, 0.0], [2.2408, 7.4319, 0.0], [0.0, 2.7025, 0.4777]], "atoms_A": [["W", 1.12, 3.689, 20.475]]}}, "notes_on_the_results": {"doubts": ["In LAK: the program didn't reach its target for the k-points."]}, "run_times": ["r²SCAN relaxation between two leads, in our DFT code (70 atoms): 10 s on one H200.", "r²SCAN transmission in our DFT code (102 atoms): 292 s on one H200.", "PBEsol transmission in our DFT code (102 atoms): 306 s on one H200.", "LAK transmission in our DFT code (102 atoms): 271 s on one H200.", "PBEsol+SOC transmission in our DFT code (102 atoms): 6,631 s on one H200."]}